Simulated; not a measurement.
{"formula": "La2CuSe4", "space_group": "P2_1/m", "property": "band gap", "method": {"name": "HSE06, without phonons or spin–orbit coupling", "program": "dft", "known_error": "In our tests HSE06 closed several narrow gaps, of up to 0.3 eV, and an optical one of 0.75 eV. A zero can also be false where the real crystal has a lower symmetry."}, "notes": ["The calculation keeps the crystal's symmetry, so it could miss a gap that needs orbitals or charges to order, or atoms to pair."], "values": {"band_gap_eV": 0.0}, "structure": {"cell": {"a": 7.109, "b": 5.971, "c": 8.48, "beta": 107.3}, "sites": [["La", "2e", 0.2302, 0.25, 0.4306], ["La", "2e", 0.2404, 0.25, 0.9368], ["Cu", "2e", 0.7544, 0.25, 0.8126], ["Se", "2e", 0.9193, 0.25, 0.1017], ["Se", "2e", 0.9265, 0.25, 0.6101], ["Se", "4f", 0.4875, 0.5097, 0.7425]], "relaxed_in": "r²SCAN+rVV10", "starting_structure": "a calculated one from the Alexandria database"}, "ground_state": {"method": "r²SCAN+rVV10", "program": "dft", "energy_above_hull_meV_per_atom": 8, "band_gap_eV": 0.0, "magnetic_order": "none"}, "run_times": {"this_property": ["HSE06 single point with band energies (14 atoms, 48 k-points, bands at 7 k-points): 49 s on 16 vCPUs (AMD EPYC).", "HSE06 single point (14 atoms, 48 k-points): 40 s on 16 vCPUs (AMD EPYC).", "Together these used 24 vCPU-minutes."]}}